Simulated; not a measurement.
{"formula": "LaY7O12", "space_group": "C2/c", "property": "point defect", "of": {"defect": "Mg on Y's site", "site": ["Y", "4b", 0, 0.5, 0]}, "method": {"name": "HSE06 supercell at one k-point, with the atoms held where r²SCAN left them after a search in PBEsol, and corrected for its size", "program": "VASP 6.6.1, with our DFT code for the band gap and the permittivities, and pydefect 0.10.1 for the correction", "known_error": "Only two deep acceptors' levels were checked, which were 0.06 and 0.13 eV deeper than measured; it binds localised holes less deeply than our study in r²SCAN, by up to 2 eV in the widest gaps."}, "notes": ["This Mg has no valence electron left to give once the defect's charge is −1, so at +1 the further holes are on the host's atoms, some of which may have formed a new bond. Only the nearest neighbours are listed, so longer bonds may be left out.", "The remaining notes are on the crystal's structure and ground state.", "The gap in r²SCAN is typically 20 to 30% too narrow, by our tests."], "caution": "Some of these results are doubtful; see the notes after them.", "values": {"host_band_gap_eV": 5.57, "stable_charges": [1, -1], "transition_levels": [{"charges": "+1/-1", "above_valence_band_eV": 0.94, "below_conduction_band_eV": 4.63}]}, "structure": {"cell": {"a": 15.083, "b": 10.706, "c": 10.697, "beta": 134.75}, "sites": [["La", "4a", 0, 0, 0], ["Y", "4b", 0, 0.5, 0], ["Y", "4e", 0, 0.2235, 0.25], ["Y", "4e", 0, 0.7151, 0.25], ["Y", "8f", 0.2194, 0.2513, 0.721], ["Y", "8f", 0.2463, 0.4982, 0.5269], ["O", "8f", 0.0967, 0.3718, 0.4577], ["O", "8f", 0.1067, 0.1333, 0.7555], ["O", "8f", 0.1278, 0.3584, 0.0296], ["O", "8f", 0.1333, 0.1453, 0.2381], ["O", "8f", 0.1407, 0.404, 0.7699], ["O", "8f", 0.1463, 0.107, 0.5146]], "relaxed_in": "r²SCAN", "starting_structure": "an ordered model of a disordered alloy, made by putting other elements into a structure from the Materials Project or the Crystallography Open Database and relaxing it with the learned potential PET-OMat"}, "ground_state": {"method": "r²SCAN", "program": "our DFT code", "energy_above_hull_meV_per_atom": 13, "magnetic_order": "none"}, "notes_on_the_results": {"notes": ["Charges from +3 to −1 were calculated, in a supercell of 80 atoms whose images lie 10.7 Å apart. There, at one mean-value k-point, away from Γ, VASP relaxed 14 defect structures with PBEsol, and then, with r²SCAN, the best at each charge that the defect held. A relaxation stops, often at its first step in the second functional, once it is predicted to gain under 4 meV more in the first or 8 meV in the second, and that gain is counted. One that runs out of steps may have up to 50 meV left. The size correction (after Kumagai and Oba) uses a static permittivity of 13.7 to 13.8 by axis. Of three sites it is on the one that is lowest at a charge of −1, by 0.08 and 0.10 eV in PBEsol. Its other charges were started only there, and on another site its levels may differ. Of the five sites that Y has, only three were calculated.", "VASP then ran HSE06 on three of the defect's structures and on the perfect cell, with the atoms held. Those are the states that were stable in r²SCAN or might become so, and the hybrid hasn't tested any other charge. The valence-band top is the perfect cell's highest level, moved by r²SCAN's step from its k-point to the true top, and the gap of 5.6 eV is HSE06's by our DFT code.", "As the Fermi level rises through the gap, the defect's charge goes from +1 to −1. (+1/−1) lies 0.94 eV above the valence-band top and 4.63 eV below the conduction-band bottom. It takes more than one electron at once (negative U), and there the charge 0 lies 0.14 eV higher.", "Counting from the valence-band top, the study from r²SCAN's energies, in the same gap, has (+1/0) unsettled at 0.51 eV; (0/−1) at 1.16 eV. That study's energy at a charge of 0 isn't plain r²SCAN's, whose self-interaction tends to spread a carrier. The trapped hole's energy is taken from its orbital, as calculated in the same structure without that carrier.", "At a charge of −1, it has 6 O at 2.18 to 2.27 Å, where Y had 6 O at 2.27 to 2.30 Å. At a charge of +1, it has 6 O at 2.02 to 2.35 Å, where Y had 6 O at 2.27 to 2.30 Å, and lies 0.3 Å off the site, and 2 O atoms have moved 0.7 Å towards the defect's site.", "At a charge of +1, HSE06 leaves a force of 0.8 eV/Å, net of any in the perfect cell, on an atom, so that state might gain up to some tenths of an eV by relaxing. With self-interaction taken out, the study in r²SCAN traps a hole 1.16 eV from the valence-band top, at a charge of 0. Methods can differ by half an eV or more on such a carrier, even on one structure.", "Much of the conduction-band bottom lies on La, whose 4f levels r²SCAN misplaces, so the defect's levels are less sure than usual.", "HSE06 often makes so wide a gap too narrow, by a few tenths of an eV or, in the widest, by over 2 eV, so levels may lie further from one edge or both than is given, and one just inside the true gap may be missed."]}, "run_times": {"this_property": ["Our DFT code, r²SCAN single point (40 atoms, 24 k-points): 9 s on 16 vCPUs (AMD EPYC).", "Our DFT code, HSE06 single point with band energies (40 atoms, 2×2×2 k-mesh, bands at 3 k-points): 4.6 min on 16 vCPUs (AMD EPYC).", "Our DFT code, r²SCAN single point with band energies (40 atoms, 32 k-points, bands at 4 k-points): 17 s on 16 vCPUs (AMD EPYC).", "Our DFT code, r²SCAN DFPT Γ-point phonons, permittivity and Born charges with their ground state (40 atoms, 24 k-points, further k-points of its own for the field's response): 3.0 min on 16 vCPUs (AMD EPYC).", "pydefect, finite-size charge corrections, 23 runs: 2 to 6 s each on 4 vCPUs, summing to 67 s.", "Its runs, timed or not, include those on the perfect crystal, and the semilocal search for the defect's structures."]}}